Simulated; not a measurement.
{"formula": "ScNiIn", "space_group": "Pmma", "property": "electric field gradients and quadrupole couplings", "method": {"name": "r²SCAN", "program": "our DFT code", "known_error": "In our tests on 74 crystals, 83 quadrupole couplings of various elements lay typically 10% from the measured ones, and within 25% four times in five, though small ones can be far off."}, "notes": ["The gradients are for atoms at rest. Vzz is the tensor's principal value of largest size. A coupling is the size of eQVzz/h, for the isotope's tabulated quadrupole moment Q (Stone, IAEA, INDC(NDS)-0833, 2021). A site's number counts its element's sites in the structure's order.", "Spin–orbit coupling is left out, which can move the gradients at and beside In. In our tests it moved some heavy elements' by next to nothing, and Bi's in Bi₂Se₃ by over half."], "caution": "Some of these results are doubtful; see the notes after them.", "values": {"sites": {"Sc1": {"Vzz_1e21_V_per_m2": 1.28, "asymmetry": 0.19, "isotope": "45Sc", "quadrupole_coupling_size_MHz": 6.8, "highest_NQR_line_MHz": 1.45}, "Sc2": {"Vzz_1e21_V_per_m2": 1.75, "asymmetry": 0.1, "isotope": "45Sc", "quadrupole_coupling_size_MHz": 9.32, "highest_NQR_line_MHz": 2.0}, "Ni1": {"Vzz_1e21_V_per_m2": 3.38, "asymmetry": 0.24, "isotope": "61Ni", "quadrupole_coupling_size_MHz": 13.2, "highest_NQR_line_MHz": 6.69}, "Ni2": {"Vzz_1e21_V_per_m2": 6.62, "asymmetry": 0.39, "isotope": "61Ni", "quadrupole_coupling_size_MHz": 25.9, "highest_NQR_line_MHz": 13.3}, "In1": {"Vzz_1e21_V_per_m2": 5.92, "asymmetry": 0.07, "Vzz_axis": "along b", "isotope": "115In", "quadrupole_coupling_size_MHz": 110, "highest_NQR_line_MHz": 18.4}, "In2": {"Vzz_1e21_V_per_m2": -7.3, "asymmetry": 0.38, "Vzz_axis": "at 53° to its shortest bond (to Ni)", "isotope": "115In", "quadrupole_coupling_size_MHz": 136, "highest_NQR_line_MHz": 22.4}}}, "structure": {"cell": {"a": 12.767, "b": 3.376, "c": 7.423}, "sites": [["Sc", "2e", 0.25, 0, 0.1677], ["Sc", "4i", 0.0474, 0, 0.7929], ["Ni", "2e", 0.25, 0, 0.5601], ["Ni", "4j", 0.0911, 0.5, 0.0671], ["In", "2f", 0.25, 0.5, 0.8272], ["In", "4j", 0.1122, 0.5, 0.4323]], "relaxed_in": "r²SCAN", "starting_structure": "a calculated one from the Alexandria database"}, "ground_state": {"method": "r²SCAN", "program": "our DFT code", "energy_above_hull_meV_per_atom": 0, "magnetic_order": "none"}, "notes_on_the_results": {"notes": ["By Löwdin's projections, In1's p orbital along the axis of Vzz holds 0.81 electrons, and the two across it 0.91 each on average; In2's p orbital along the axis of Vzz holds 0.93 electrons, and the two across it 0.81 each on average. These counts move charge from anions to cations, so they compare only between sites with like neighbours, and to about 0.03 electron. So small an imbalance says little about the gradient.", "The gradient at Ni1 and Ni2 is less sure than the known error says. In our repeats of gradients over 0.3 × 10²¹ V/m² that passed our other checks, our DFT code's and VASP's sizes differed by over a quarter at 17 of 48 sites of Ni and 12 of 44 of Ir, against 4% of all others.", "At Sc1, Sc2, Ni1 and Ni2, a coarser mesh of k-points may change the gradient by up to a quarter, or by 0.04 × 10²¹ V/m² where it is small."]}, "run_times": {"this_property": ["Our DFT code, r²SCAN single point with electric field gradients, 2 runs (18 atoms): 28 s (288 k-points) and 63 s (600 k-points) on 16 vCPUs.", "Our DFT code, r²SCAN single point (18 atoms, 288 k-points): 38 s on 16 vCPUs (Intel Xeon).", "Together these used 34 vCPU-minutes."]}}